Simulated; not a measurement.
{"material": "amorphous SiO₂/largely crystalline HfO₂ with an oxide layer of 75% Zr and 25% La", "family": "dipole layers between amorphous silica and largely crystalline hafnia", "design": {"dopant": "La", "codopant": "Zr", "share": 75}, "added_cations_1e14_per_cm2": {"La": 1.81, "Zr": 5.44}, "method": "Learned potentials made this structure. NEP89 quenched the two films, and PET-MAD relaxed them, and then, with every mass set to 25 u, melted the middle of the stack at 5000 K, held it at 3200 K for 4.5 ps, cooled it to 1400 K in 9 ps and then to 100 K, and relaxed it. r²SCAN at 500 eV (PAW, Γ point, dipole correction) then relaxed it for up to 12 steps, towards 0.12 eV/Å. Atoms tagged 0 stayed where the potentials put them, and those tagged 2 moved as one body. The undoped stacks' and crystalline oxides' values were calculated beforehand in the DFT code, with the same PAW files. A threshold shift is the vacuum step of a blank, which is the same stack with a layer of HfO₂, less this stack's.", "check_against_measurements": "This method missed its check: for six elements, differences between mean shifts were 0.32 V off, where 0.25 was allowed and predicting no change gives 0.44. That supports a large change's direction, and not its size. The other quantities are unchecked. No measured shift was compared for Zr.", "limits": "There is no silicon channel, gate metal or fixed charge, and the layer was put at the interface by hand. The potentials have no explicit long-range electrostatics. PET-MAD's energies favour large dipoles more than r²SCAN's do, so it probably exaggerates differences between layers. The slab's free faces can set its gap. The melt's height is fixed by an assumed volume for each oxide, which the added thickness mostly repeats.", "note": "This is one small glass. Its step scatters from glass to glass by 0.6 to 1.2 V, depending on the layer, so only the mean of many is a prediction. A state's shares are as the DFT code divides it among the atoms, and another division would give other shares.", "zero_of_the_shifts": "The blank only adds HfO₂ to HfO₂, which should shift nothing, yet its vacuum step lies 0.26 ± 0.05 V from that of the stack with no layer, for an unknown cause. So the zero of these shifts is unsure by about that much, and those from the blank were mostly more negative than the measured ones. This layer's mean shift is negative from the blank and positive from the stack with no layer, so the calculation doesn't show which way it moves a threshold.", "threshold_shift_of_all_cells_V": {"mean": -0.254, "standard_error": 0.067, "cells": 128, "mean_from_the_stack_with_no_layer": 0.01}, "r2SCAN": {"vacuum_step_hafnia_less_silica_eV": -0.163, "slab_gap_eV": 2.602, "highest_filled_state_shares": {"Si": 0.0, "O": 0.94, "Hf": 0.04, "Zr": 0.01, "La": 0.0}, "lowest_empty_state_shares": {"Si": 0.5, "O": 0.49, "Hf": 0.0, "Zr": 0.0, "La": 0.0}, "threshold_shift_V": -1.104, "largest_force_left_eV_per_angstrom": 0.078, "dopants": {"La": {"effective_coordination_number": 4.22, "oxygen_bond_angstrom": 2.341, "share_of_its_oxygens_on_Si": 0.5, "share_of_its_oxygens_on_Hf": 0.2}, "Zr": {"effective_coordination_number": 4.92, "oxygen_bond_angstrom": 2.056, "share_of_its_oxygens_on_Si": 0.38, "share_of_its_oxygens_on_Hf": 0.54}}, "Si_O_Si_bridges": 40, "oxygens_on_one_Si": 15, "O_O_bonds": 0}, "structure_from_the_learned_potentials": {"cell_angstrom": [10.5, 10.5, 29.0], "elements": "Si O Si O O O O O O Si O O Si O O O Si O O O Si O O O Si O O O O O Si O Si Si Si Si Si Si O O O O O Si Si O O O Si O O Si O Si Si O O Si O Si O O O O Si O O O O O Si O O O O Hf O O O O Hf O O Hf O Hf Hf O O O O O Hf O Hf O Hf O Hf Hf Hf O Hf O Hf O Hf O Hf O O Hf O O Hf O Hf O O O O O O Hf Hf Hf Hf O O O O Hf O O O O O O O O O Hf O O O O O Zr O O La Zr Zr O O O O Zr Zr La O Zr O O O O O", "tags": "11010110011110111000000011111010111100011100100100101001100110111001000112222112122212121111211211121212221122211211221112111221122222221111221211111111111111111111111", "positions_angstrom": [[6.231, 4.745, 14.992], [7.703, 10.453, 13.046], [9.562, 9.841, 6.355], [8.341, 7.959, 13.744], [8.583, 8.67, 5.747], [9.749, 6.639, 11.988], [9.879, 0.979, 10.705], [3.155, 3.699, 7.91], [9.185, 4.072, 5.65], [1.756, 3.278, 13.309], [7.645, 5.054, 11.376], [5.359, 9.45, 12.177], [8.288, 7.927, 9.308], [2.905, 9.26, 7.643], [3.698, 9.24, 10.135], [9.548, 3.511, 10.531], [2.36, 9.021, 9.207], [1.441, 1.63, 7.346], [7.373, 2.01, 5.83], [2.531, 6.176, 7.36], [7.741, 3.559, 6.281], [5.068, 5.57, 7.64], [2.299, 7.861, 5.42], [6.284, 1.317, 8.101], [6.109, 10.332, 13.328], [1.329, 2.783, 9.669], [9.272, 9.199, 9.447], [3.258, 2.706, 13.101], [10.248, 9.196, 11.933], [8.574, 0.166, 7.372], [9.765, 7.948, 13.008], [7.752, 3.458, 7.937], [3.792, 9.35, 11.764], [6.962, 2.508, 8.906], [4.648, 2.435, 13.866], [8.161, 3.533, 11.384], [7.122, 0.737, 6.845], [2.515, 6.272, 5.743], [0.587, 4.054, 7.366], [4.474, 1.862, 15.366], [5.548, 1.347, 13.104], [3.556, 5.457, 9.757], [2.121, 0.061, 5.442], [1.067, 1.28, 5.777], [8.492, 6.362, 10.995], [4.037, 5.784, 5.266], [10.129, 0.573, 5.443], [1.584, 7.678, 9.515], [3.575, 5.255, 8.194], [0.416, 9.106, 6.867], [8.343, 2.779, 12.722], [7.108, 8.424, 6.446], [7.535, 7.692, 10.766], [5.492, 5.781, 6.08], [1.964, 9.177, 6.317], [0.298, 0.134, 14.324], [2.882, 0.034, 12.407], [1.657, 3.068, 8.082], [7.347, 8.009, 8.006], [0.226, 2.4, 10.794], [9.051, 6.458, 9.431], [6.373, 9.893, 6.287], [1.528, 4.696, 12.672], [0.702, 2.297, 12.37], [10.339, 9.91, 10.446], [0.985, 2.749, 5.068], [1.237, 5.369, 5.194], [6.982, 2.698, 10.437], [6.233, 7.219, 5.814], [6.572, 4.59, 5.754], [0.334, 4.105, 5.765], [0.487, 7.908, 14.058], [3.479, 1.072, 17.692], [2.334, 8.207, 22.112], [0.572, 3.274, 23.927], [4.083, 7.094, 22.398], [5.829, 5.687, 21.913], [9.546, 8.193, 18.984], [4.782, 9.712, 19.051], [7.588, 0.467, 23.864], [5.918, 8.001, 19.218], [4.079, 3.278, 23.925], [0.578, 0.465, 23.869], [4.077, 1.843, 22.4], [5.526, 6.21, 15.355], [0.583, 7.091, 22.405], [5.879, 0.804, 19.662], [7.575, 3.277, 23.923], [8.292, 9.489, 16.089], [4.007, 1.491, 20.334], [0.823, 7.009, 20.324], [8.364, 5.124, 18.557], [9.326, 4.426, 23.5], [0.338, 1.734, 20.225], [5.888, 4.659, 19.957], [2.322, 0.43, 21.915], [9.218, 10.08, 19.83], [7.898, 1.397, 20.13], [4.413, 9.904, 16.791], [2.325, 4.426, 23.5], [2.133, 4.725, 19.895], [5.827, 2.958, 22.105], [9.114, 3.134, 19.637], [4.076, 5.718, 23.866], [0.573, 1.84, 22.398], [4.09, 8.526, 23.927], [9.336, 6.315, 19.809], [3.997, 4.324, 20.364], [5.828, 4.428, 23.494], [7.583, 8.526, 23.924], [5.834, 8.21, 22.103], [2.247, 1.24, 19.391], [6.43, 3.814, 16.35], [9.326, 5.686, 21.919], [2.437, 8.039, 19.485], [2.469, 6.081, 18.532], [9.336, 9.679, 23.496], [9.337, 8.208, 22.111], [1.968, 3.185, 18.518], [2.45, 6.065, 15.825], [7.273, 9.57, 19.615], [0.588, 8.523, 23.932], [7.44, 6.953, 20.313], [4.865, 2.654, 17.172], [1.796, 4.334, 16.498], [7.579, 1.842, 22.394], [5.836, 9.676, 23.495], [4.176, 7.485, 20.314], [3.21, 8.278, 17.602], [5.831, 0.434, 21.913], [7.574, 5.719, 23.872], [7.583, 7.094, 22.399], [4.08, 0.467, 23.868], [2.324, 2.954, 22.115], [9.332, 0.433, 21.908], [2.32, 5.682, 21.917], [1.425, 3.212, 14.901], [5.735, 8.238, 17.102], [5.516, 6.054, 18.519], [6.159, 0.802, 17.431], [0.577, 5.715, 23.877], [2.335, 9.676, 23.5], [7.649, 3.973, 20.652], [9.326, 2.961, 22.106], [5.411, 3.894, 13.896], [8.558, 1.798, 15.184], [7.759, 5.173, 14.732], [4.056, 6.453, 16.92], [3.034, 8.084, 12.494], [2.989, 9.626, 15.426], [2.091, 6.307, 11.255], [8.143, 0.92, 16.855], [1.882, 9.519, 13.838], [10.493, 5.06, 16.747], [8.443, 6.929, 16.561], [9.631, 0.179, 18.026], [0.043, 4.551, 19.926], [7.133, 7.874, 15.384], [9.233, 1.1, 13.511], [10.184, 8.436, 16.704], [5.803, 2.833, 18.974], [8.589, 4.704, 16.615], [5.833, 9.631, 14.808], [1.574, 9.835, 19.323], [8.795, 2.768, 17.675], [1.262, 10.162, 9.724], [3.854, 4.321, 16.978]]}, "structure_after_r2SCAN": {"cell_angstrom": [10.5, 10.5, 29.0], "elements": "Si O Si O O O O O O Si O O Si O O O Si O O O Si O O O Si O O O O O Si O Si Si Si Si Si Si O O O O O Si Si O O O Si O O Si O Si Si O O Si O Si O O O O Si O O O O O Si O O O O Hf O O O O Hf O O Hf O Hf Hf O O O O O Hf O Hf O Hf O Hf Hf Hf O Hf O Hf O Hf O Hf O O Hf O O Hf O Hf O O O O O O Hf Hf Hf Hf O O O O Hf O O O O O O O O O Hf O O O O O Zr O O La Zr Zr O O O O Zr Zr La O Zr O O O O O", "tags": "11010110011110111000000011111010111100011100100100101001100110111001000112222112122212121111211211121212221122211211221112111221122222221111221211111111111111111111111", "positions_angstrom": [[6.393, 4.994, 14.764], [7.735, 10.686, 12.984], [9.562, 9.841, 6.355], [8.465, 8.217, 13.651], [8.583, 8.67, 5.747], [9.795, 6.746, 11.954], [9.887, 1.047, 10.593], [3.155, 3.699, 7.91], [9.185, 4.072, 5.65], [1.756, 3.417, 13.143], [7.678, 5.136, 11.336], [5.441, 9.758, 12.047], [8.302, 7.967, 9.295], [2.905, 9.26, 7.643], [3.76, 9.422, 10.079], [9.55, 3.566, 10.434], [2.414, 9.069, 9.219], [1.441, 1.63, 7.346], [7.373, 2.01, 5.83], [2.531, 6.176, 7.36], [7.741, 3.559, 6.281], [5.068, 5.57, 7.64], [2.299, 7.861, 5.42], [6.284, 1.317, 8.101], [6.138, 10.65, 13.22], [1.358, 2.803, 9.659], [9.289, 9.237, 9.404], [3.316, 3.06, 12.828], [10.332, 9.327, 11.87], [8.574, 0.166, 7.372], [9.876, 8.068, 12.929], [7.752, 3.458, 7.937], [3.875, 9.599, 11.693], [6.943, 2.522, 8.904], [4.692, 2.785, 13.642], [8.184, 3.615, 11.324], [7.122, 0.737, 6.845], [2.515, 6.272, 5.743], [0.587, 4.054, 7.366], [4.451, 2.266, 15.14], [5.6, 1.661, 12.939], [3.596, 5.453, 9.756], [2.121, 0.061, 5.442], [1.067, 1.28, 5.777], [8.544, 6.436, 10.98], [4.037, 5.784, 5.266], [10.129, 0.573, 5.443], [1.74, 7.702, 9.644], [3.575, 5.255, 8.194], [0.416, 9.106, 6.867], [8.43, 2.876, 12.654], [7.108, 8.424, 6.446], [7.562, 7.751, 10.75], [5.492, 5.781, 6.08], [1.964, 9.177, 6.317], [0.294, 0.16, 14.386], [2.912, 0.259, 12.301], [1.657, 3.068, 8.082], [7.347, 8.009, 8.006], [0.214, 2.464, 10.743], [9.08, 6.516, 9.408], [6.373, 9.893, 6.287], [1.311, 4.761, 12.45], [0.727, 2.309, 12.313], [10.358, 9.986, 10.365], [0.985, 2.749, 5.068], [1.237, 5.369, 5.194], [6.982, 2.778, 10.421], [6.233, 7.219, 5.814], [6.572, 4.59, 5.754], [0.334, 4.105, 5.765], [0.642, 8.015, 13.923], [3.578, 1.37, 17.485], [2.399, 8.527, 21.893], [0.636, 3.594, 23.708], [4.148, 7.413, 22.18], [5.893, 6.007, 21.694], [9.616, 8.535, 18.798], [4.855, 10.001, 18.841], [7.652, 0.787, 23.645], [5.996, 8.291, 19.034], [4.144, 3.598, 23.706], [0.642, 0.785, 23.651], [4.141, 2.162, 22.182], [5.732, 6.468, 15.177], [0.648, 7.411, 22.186], [5.93, 1.105, 19.466], [7.64, 3.596, 23.704], [8.309, 9.86, 15.93], [4.066, 1.787, 20.118], [0.906, 7.324, 20.096], [8.519, 5.463, 18.315], [9.39, 4.746, 23.281], [0.402, 2.022, 20.012], [5.936, 4.934, 19.77], [2.386, 0.75, 21.696], [9.259, 10.396, 19.66], [7.967, 1.722, 19.915], [4.501, 10.175, 16.622], [2.39, 4.745, 23.281], [2.195, 5.036, 19.678], [5.892, 3.278, 21.886], [9.209, 3.453, 19.452], [4.14, 6.037, 23.648], [0.638, 2.16, 22.179], [4.154, 8.846, 23.708], [9.413, 6.634, 19.599], [4.045, 4.621, 20.172], [5.893, 4.747, 23.275], [7.647, 8.846, 23.706], [5.898, 8.53, 21.885], [2.322, 1.538, 19.16], [6.537, 4.047, 16.114], [9.391, 6.006, 21.7], [2.519, 8.315, 19.233], [2.511, 6.369, 18.275], [9.401, 9.998, 23.277], [9.401, 8.528, 21.893], [2.014, 3.48, 18.307], [2.707, 6.183, 15.495], [7.33, 9.889, 19.429], [0.652, 8.843, 23.714], [7.526, 7.281, 20.1], [4.98, 2.934, 16.958], [1.943, 4.547, 16.295], [7.643, 2.162, 22.175], [5.9, 9.995, 23.276], [4.236, 7.784, 20.096], [3.355, 8.503, 17.371], [5.895, 0.754, 21.694], [7.639, 6.039, 23.653], [7.648, 7.413, 22.18], [4.144, 0.787, 23.65], [2.389, 3.274, 21.896], [9.396, 0.753, 21.69], [2.384, 6.002, 21.698], [1.54, 3.35, 14.745], [5.865, 8.526, 16.935], [5.611, 6.342, 18.344], [6.216, 1.098, 17.223], [0.642, 6.035, 23.658], [2.399, 9.996, 23.282], [7.735, 4.322, 20.422], [9.39, 3.28, 21.888], [5.49, 4.229, 13.652], [8.74, 2.093, 15.068], [7.942, 5.307, 14.48], [4.192, 6.687, 16.707], [3.212, 8.327, 12.492], [3.017, 9.917, 15.302], [2.386, 6.396, 11.394], [8.213, 1.295, 16.736], [1.946, 9.702, 13.738], [10.666, 5.316, 16.482], [8.571, 7.226, 16.318], [9.698, 0.506, 17.856], [0.129, 4.859, 19.769], [7.22, 8.218, 15.272], [9.327, 1.224, 13.465], [10.263, 8.9, 16.518], [5.885, 3.121, 18.786], [8.763, 5.007, 16.382], [5.809, 9.971, 14.689], [1.695, 10.124, 19.007], [8.904, 3.109, 17.49], [1.271, 10.192, 9.626], [3.972, 4.595, 16.922]]}, "run_times": ["melt and quench of 2 cells with the learned potential PET-MAD, 64 runs (167 atoms): 2,457 to 5,868 s each on 4 vCPUs (AMD EPYC, Intel Xeon).", "r²SCAN relaxation, 128 runs (167 atoms): 83 to 925 s each on 16 vCPUs (AMD EPYC, Intel Xeon).", "HSE06 single point, 4 runs (167 atoms): 431 to 597 s each on 16 vCPUs (AMD EPYC)."]}